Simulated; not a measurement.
{"formula": "Ca8IrPt2", "space_group": "Cm", "property": "plasma frequency and Fermi velocity", "method": {"name": "r²SCAN", "program": "The DFT code and BoltzTraP2 26.3.1", "known_error": "In our tests on 28 metals, its plasma frequencies missed the measured ones by 13% in the median and were mostly too high, most of all in the magnets Fe and FeSn, at 1.7 and 2.6 times the measured."}, "notes": ["BoltzTraP2 interpolated the bands from 1412 irreducible k-points. The sums over the Fermi surface are at 300 K, without spin–orbit coupling. The plasma frequency is Drude's, unscreened. All electrons are taken to have one mean free path λ, which isn't calculated. Correlations that make electrons heavier are left out."], "structure": {"cell": {"a": 8.601, "b": 12.784, "c": 6.304, "beta": 110.08}, "sites": [["Ca", "2a", 0, 0, 0], ["Ca", "2a", 0.2999, 0, 0.6164], ["Ca", "4b", 0.1369, 0.2957, 0.7843], ["Ca", "4b", 0.352, 0.37, 0.3775], ["Ca", "4b", 0.4415, 0.1342, 0.1775], ["Ir", "2a", 0.6407, 0, 0.9973], ["Pt", "4b", 0.1608, 0.1839, 0.3235]], "relaxed_in": "r²SCAN", "starting_structure": "a calculated one from the Alexandria database"}, "values": {"plasma_frequency_eV": 2.01, "rms_fermi_velocity_1e5_m_per_s": 3.27, "resistivity_times_mean_free_path_1e-16_ohm_m2": 41.9, "lowest_plasma_frequency_eV": 1.76, "highest_plasma_frequency_eV": 2.33, "resistivity_times_mean_free_path_along_best_axis_1e-16_ohm_m2": 31.6, "resistivity_times_mean_free_path_along_worst_axis_1e-16_ohm_m2": 54.4}, "ground_state": {"method": "r²SCAN", "program": "dft", "energy_above_hull_meV_per_atom": 82, "magnetic_order": "none"}, "notes_on_the_results": {"notes": ["The plasma frequency is 2.33 eV along c, 1.91 along b and 1.76 normal to the bc plane, with a root mean square of 2.01. On their own k-mesh, these sums have 0.43 states per eV and atom at the Fermi level.", "The resistivity times λ is 31.6 × 10⁻¹⁶ Ω m² at 4° from c, 46.3 along b and 54.4 at 4° from the normal to the bc plane, with a harmonic mean of 41.9."]}, "run_times": {"this_property": ["r²SCAN single point with band energies, 7 runs (11 atoms, 150 k-points): from 18 s (bands at 76 k-points) to 93 s (bands at 1,412 k-points) on 16 vCPUs (AMD EPYC), summing to 4.3 min.", "BoltzTraP2, band interpolation and Boltzmann transport, 4 runs (11 atoms): from 3 s (5 bands, 76 irreducible k-points) to 8 s (6 bands, 1,412 irreducible k-points) on 4 vCPUs (AMD EPYC), summing to 18 s.", "Together these used 70 vCPU-minutes."]}}